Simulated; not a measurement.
{"formula": "Na2BaU2O7", "space_group": "I4/mmm", "property": "band gap", "method": {"name": "HSE06, without phonons or spin–orbit coupling", "program": "dft", "known_error": "We have no test on such magnets, and in our tests on four magnetic dioxides of actinides HSE06 missed the measured gap by 0.3 eV on average."}, "notes": ["Whether the gap is direct is judged in the zone of the magnetic cell, which is twice as large as the crystal's primitive cell and folds its bands.", "Spin–orbit coupling, which is left out, splits a partly filled f shell, and may change this gap markedly.", "The remaining notes are on the crystal's structure and ground state.", "The ground state's moments on uranium are the spins alone, without the orbital moments that spin–orbit coupling brings. The real moments on uranium, and their order, may be quite different, or they may vanish.", "r²SCAN+U can choose the wrong magnetic order, or give one to a crystal that really has none."], "values": {"band_gap_eV": 3.8, "gap_type": "indirect", "least_direct_gap_eV": 3.84, "band_gap_with_spin_orbit_eV": null, "sizes_of_the_largest_moments_within_atomic_spheres_μB": {"U": 0.84}}, "structure": {"cell": {"a": 4.37, "c": 20.006}, "sites": [["Na", "4d", 0, 0.5, 0.25], ["Ba", "2a", 0, 0, 0], ["U", "4e", 0, 0, 0.3907], ["O", "2b", 0, 0, 0.5], ["O", "4e", 0, 0, 0.29], ["O", "8g", 0, 0.5, 0.0987]], "relaxed_in": "r²SCAN+U (U = 1 eV on uranium)", "starting_structure": "a calculated one from the Alexandria database"}, "ground_state": {"method": "r²SCAN+U", "program": "dft", "energy_above_hull_meV_per_atom": 4, "band_gap_eV": 2.49, "band_gap_with_spin_orbit_eV": 2.05, "magnetic_order": "antiferromagnetic"}, "notes_on_the_results": {"notes": ["HSE06 with spin–orbit coupling isn't set up here for magnets. The change that the coupling makes in r²SCAN+U would leave a gap of 3.35 eV, but what it does to this partly filled shell there needn't hold in HSE06."]}, "run_times": {"this_property": ["HSE06 single point with band energies, 2 runs (24 atoms, 20 k-points, bands at 4 k-points, spin-polarised): 4.3 to 4.6 min each on 16 vCPUs (AMD EPYC).", "PBEsol+U single point, 2 runs (24 atoms, 15 k-points, spin-polarised): 41 to 43 s each on 4 vCPUs (Intel Xeon).", "PBEsol+U search for the lowest filling of the orbitals (24 atoms, 15 k-points, spin-polarised, light settings): 47 s on 4 vCPUs (Intel Xeon).", "Together these used 2.5 vCPU-hours."]}}